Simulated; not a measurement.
{"material": "AlN with Mg on 25% of the cation sites and Sn on 25% of the cation sites, stress-free", "wanted": "its permittivity, stiffness and piezoelectric constants", "series": ["AlN with 12 Mg on cation sites and 12 X on cation sites, in a cell of 48 formula units, stress-free: the element X changes", "AlN with 12 X on cation sites and 12 Sn on cation sites, in a cell of 48 formula units, stress-free: the element X changes", "AlN with n Mg on cation sites and n Sn on cation sites, in a cell of 48 formula units, stress-free: the number n changes"], "method": "Plane-wave PAW DFT in our DFT code, at 0 K, in a neutral periodic cell of 48 formula units, Al24Mg12Sn12N48, with a smooth cutoff centred at 570 eV (510 in HSE06). Structures were searched with the learned potential PET-MAD, and relaxed on the forces of r²SCAN+rVV10. The cations are in one fixed quasi-random arrangement. The cell's a and c are relaxed, and it keeps its hexagonal shape. Values in r²SCAN, PBEsol, LDA and HSE06 are each relaxed again in that functional, on its own lattice. Gaps are between the last filled and the first empty level on four k-points that include Γ, after a search for lower electronic states. Optical permittivities and Born charges are by perturbation theory, on k-points that our DFT code refines. The ions' harmonic response, the stiffness and the Berry phases are by finite differences on the k-point (¼, ¼, ¼), and in HSE06 on those four points.", "definitions": "Permittivities are relative and at fixed strain, stiffnesses are at fixed field, and piezoelectric constants are the proper ones. All are those of one domain, with no part from moving walls, hopping defects or a change of phase. Axis 3 is c, from a cation to the anion that it bonds along c, and the tensors are averaged about it. d33f = e33/C33 and e31f = e31 − e33·C13/C33 are a clamped film's, kt² = e33²/(e33² + ε₀·ε33·C33), and the sound speed is the longitudinal one at open circuit. The effective polar frequency is that at which one vibration with all the Born charges' strength would give the ions' part of the permittivity. The shifts are means along axis 3, for a field or a strain along it, and linearity is tested only there. Coordinations are Hoppe's effective ones.", "known_errors": ["Mean errors of r²SCAN+rVV10 against measurements at room temperature, with marks that were set beforehand: undoped wurtzites' stiffness, 5% on 15 values (mark 10%); undoped wurtzites' piezoelectric constants, 17% on 6 values (mark 20%); undoped wurtzites' static permittivity, 8% on 5 values (mark 15%); AlScN's stiffness, 5% on 14 values (mark 10%) and 8% on 6 changes with doping (mark 50%); AlScN's piezoelectric constants e, 10% on 11 values (mark 20%) and 22% on 2 changes with doping (mark 50%); AlScN's piezoelectric constants d, 13% on 7 values (mark 30%); d33 in wurtzite alloys other than AlScN, 57% on 4 values (mark 30%), which misses; their gain in d33, 37% on 6 changes with doping (mark 50%); AlN alloys' coupling, 36% on 7 values (mark 30%) and 65% on 2 changes with doping (mark 50%), which misses; AlN alloys' sound speed, 6% on 5 values (mark 7%) and 20% on 3 changes with doping (mark 50%); AlN alloys' static permittivity, 19% on 8 values (mark 20%); wurtzites' optical permittivity, 12% on 11 values (mark 10%) and 37% on 5 changes with doping (mark 50%), which misses.", "For AlN and its alloys alone, the sizes were off by these amounts: static permittivity −35 to +15% (9 values); constants e −13 to +24% (14 values); constants d −22 to +28% (9 values); coupling −4 to +94% (7 values); stiffness −16 to +14% (19 values); optical permittivity −6 to −3% (3 values).", "Most alloys' measured values are films' or resonators', and laboratories differ by up to about half, so that error may not all be the method's. Strained films, GaN's piezoelectric constants and hosts other than AlN, GaN and ZnO weren't checked against measurements.", "Against denser k-meshes, in three alloys, the semilocal permittivities, stiffnesses and e33 moved by 0.2% at most, and the shears' e by under 2%.", "In 8 polar cells VASP, along our DFT code's patterns of shifts, differed on average by 12.6% in the ions' part of ε33, 1.2% in e33 and 0.3% in C33.", "In 12 nitride alloys, the standard deviation between two or three quasi-random arrangements was 0 to 8% in e33, 1 to 12% in d33f and 0 to 5% in ε33."], "phases": {"wurtzite": {"static_permittivity_33": {"r²SCAN+rVV10": 10.8, "r²SCAN": 10.81, "PBEsol": 11.72, "LDA": 11.35, "HSE06": 10.51}, "static_permittivity_11": {"r²SCAN+rVV10": 9.15, "r²SCAN": 9.18, "PBEsol": 9.91, "LDA": 9.62, "HSE06": 8.94}, "optical_permittivity_33": {"r²SCAN+rVV10": 5.24, "r²SCAN": 5.22, "PBEsol": 5.88, "LDA": 5.69, "HSE06": 4.93}, "optical_permittivity_11": {"r²SCAN+rVV10": 5.0, "r²SCAN": 4.99, "PBEsol": 5.56, "LDA": 5.4, "HSE06": 4.75}, "e33_C_per_m2": {"r²SCAN+rVV10": 1.6, "r²SCAN": 1.53, "PBEsol": 1.6, "LDA": 1.68, "HSE06": 1.56}, "e31_C_per_m2": {"r²SCAN+rVV10": -0.62, "r²SCAN": -0.6, "PBEsol": -0.64, "LDA": -0.67, "HSE06": -0.6}, "e15_C_per_m2": {"r²SCAN+rVV10": -0.39, "r²SCAN": -0.37, "PBEsol": -0.41, "LDA": -0.43, "HSE06": -0.38}, "d33_pm_per_V": {"r²SCAN+rVV10": 8.1, "r²SCAN": 7.7, "PBEsol": 8.9, "LDA": 8.9, "HSE06": 7.8}, "d31_pm_per_V": {"r²SCAN+rVV10": -3.4, "r²SCAN": -3.2, "PBEsol": -3.8, "LDA": -3.8, "HSE06": -3.3}, "d15_pm_per_V": {"r²SCAN+rVV10": -4.6, "r²SCAN": -4.3, "PBEsol": -5.2, "LDA": -5.4, "HSE06": -4.4}, "d33f_pm_per_V": {"r²SCAN+rVV10": 5.76, "r²SCAN": 5.53, "PBEsol": 6.16, "LDA": 6.16, "HSE06": 5.59}, "e31f_C_per_m2": {"r²SCAN+rVV10": -1.18, "r²SCAN": -1.11, "PBEsol": -1.21, "LDA": -1.28, "HSE06": -1.14}, "thickness_coupling_kt2_percent": {"r²SCAN+rVV10": 8.8, "r²SCAN": 8.1, "PBEsol": 8.7, "LDA": 9.3, "HSE06": 8.6}, "C33_GPa": {"r²SCAN+rVV10": 278, "r²SCAN": 277, "PBEsol": 260, "LDA": 273, "HSE06": 280}, "C11_GPa": {"r²SCAN+rVV10": 296, "r²SCAN": 295, "PBEsol": 275, "LDA": 289, "HSE06": 298}, "C12_GPa": {"r²SCAN+rVV10": 117, "r²SCAN": 114, "PBEsol": 112, "LDA": 119, "HSE06": 116}, "C13_GPa": {"r²SCAN+rVV10": 96, "r²SCAN": 93, "PBEsol": 93, "LDA": 99, "HSE06": 96}, "C44_GPa": {"r²SCAN+rVV10": 85, "r²SCAN": 86, "PBEsol": 77, "LDA": 81, "HSE06": 87}, "sound_speed_along_c_km_per_s": {"r²SCAN+rVV10": 8.35, "r²SCAN": 8.33, "PBEsol": 8.09, "LDA": 8.22, "HSE06": 8.37}, "gap_eV": {"r²SCAN+rVV10": 1.3, "r²SCAN": 1.3, "PBEsol": 0.88, "LDA": 1.0, "HSE06": 2.12}, "lattice_constants_A": {"r²SCAN+rVV10": [3.262, 5.21], "r²SCAN": [3.268, 5.221], "PBEsol": [3.27, 5.223], "LDA": [3.242, 5.18], "HSE06": [3.263, 5.206]}, "what_explains_them_in_r²SCAN+rVV10": {"c_over_a": 1.597, "mean_u": 0.3822, "least_and_most_buckling_of_a_column_A": [0.49, 0.73], "volume_per_cation_site_A3": 24.01, "density_g_per_cm3": 4.374, "by_element": {"Al": {"coordination": 3.9, "bond_A": 1.905, "bader_charge_e": 2.49, "born_charge_11_33_e": [2.56, 2.67], "shift_against_N_pm_per_MV_per_cm": 0.22, "shift_against_N_pm_per_percent_of_strain": 0.75}, "Mg": {"coordination": 3.9, "bond_A": 2.062, "bader_charge_e": 1.7, "born_charge_11_33_e": [1.85, 1.97], "shift_against_N_pm_per_MV_per_cm": 0.25, "shift_against_N_pm_per_percent_of_strain": 1.31}, "Sn": {"coordination": 3.9, "bond_A": 2.054, "bader_charge_e": 2.0, "born_charge_11_33_e": [3.2, 3.48], "shift_against_N_pm_per_MV_per_cm": 0.36, "shift_against_N_pm_per_percent_of_strain": 1.59}, "N": {"coordination": 3.8, "bond_A": 1.968, "bader_charge_e": -2.17, "born_charge_11_33_e": [-2.54, -2.7]}}, "largest_shear_stress_that_the_held_shape_leaves_GPa": 0.8, "effective_polar_frequency_11_33_per_cm": [566, 517], "ions'_part_of_the_permittivity_33": {"linear": 5.56, "between fields of ±1 MV/cm": 5.55}, "with_the_ions_clamped": {"e33_C_per_m2": -0.44, "C33_GPa": 390}, "ions'_part_of_e33_C_per_m2": {"linear": 2.05, "between strains of ±0.5%": 2.05}}}}, "changes": {"from": "AlN, stress-free", "the wurtzite phase's static permittivity along c": {"r²SCAN+rVV10": 1.65, "r²SCAN": 1.64, "PBEsol": 1.93, "LDA": 1.82, "HSE06": 1.36, "methods_agree_on_the_sign": "yes"}, "the wurtzite phase's e33, in C/m²": {"r²SCAN+rVV10": 0.09, "r²SCAN": 0.07, "PBEsol": 0.01, "LDA": 0.04, "HSE06": 0.03, "methods_agree_on_the_sign": "too close to tell"}, "the wurtzite phase's d33 with its plane clamped, in pm/V": {"r²SCAN+rVV10": 1.84, "r²SCAN": 1.72, "PBEsol": 1.68, "LDA": 1.73, "HSE06": 1.57, "methods_agree_on_the_sign": "yes"}, "the wurtzite phase's thickness coupling kt², in %": {"r²SCAN+rVV10": 2.0, "r²SCAN": 1.7, "PBEsol": 1.1, "LDA": 1.4, "HSE06": 1.5, "methods_agree_on_the_sign": "yes"}, "the wurtzite phase's C33, in GPa": {"r²SCAN+rVV10": -106, "r²SCAN": -107, "PBEsol": -94, "LDA": -98, "HSE06": -101, "methods_agree_on_the_sign": "yes"}}, "r²SCAN+rVV10_structure_of_the_wurtzite_phase": {"cell_A": [[9.787, 0.0, 0.0], [0.0, 11.301, 0.0], [0.0, 0.0, 10.42]], "fractional_positions": {"Al": "0.9942 0.0066 0.0054; 0.1659 0.2421 0.9985; 0.9964 0.0092 0.4985; 0.1581 0.2483 0.5028; 0.0004 0.1717 0.7480; 0.1611 0.4064 0.7469; 0.9956 0.6674 0.2583; 0.9957 0.4959 0.5120; 0.9955 0.6587 0.7452; 0.3285 0.1700 0.2539; 0.5009 0.4130 0.2536; 0.5010 0.2469 0.5063; 0.5014 0.9275 0.2541; 0.4989 0.9259 0.7505; 0.8355 0.2457 0.9854; 0.6727 0.0005 0.5022; 0.8387 0.2449 0.5117; 0.6667 0.1699 0.7432; 0.8297 0.4134 0.7457; 0.6655 0.4948 0.9925; 0.8392 0.9182 0.2557; 0.6714 0.4946 0.5125; 0.8351 0.7512 0.5024; 0.6759 0.6593 0.7519", "Mg": "0.0072 0.1625 0.2458; 0.1685 0.4047 0.2500; 0.1633 0.9308 0.2438; 0.1715 0.9284 0.7498; 0.3353 0.0084 0.0048; 0.3336 0.0109 0.4922; 0.3338 0.1630 0.7355; 0.5035 0.4134 0.7483; 0.3326 0.4888 0.9996; 0.3272 0.6617 0.7557; 0.6742 0.0006 0.9982; 0.8350 0.7540 0.0014", "Sn": "0.0002 0.4934 0.9923; 0.1555 0.7624 0.9936; 0.1531 0.7630 0.5101; 0.4977 0.2496 0.9895; 0.5046 0.7547 0.9827; 0.3284 0.6633 0.2408; 0.3289 0.4841 0.5042; 0.5057 0.7607 0.5169; 0.6698 0.1594 0.2513; 0.8362 0.4120 0.2556; 0.6711 0.6683 0.2516; 0.8392 0.9197 0.7492", "N": "0.9811 0.9965 0.1834; 0.1776 0.2417 0.1774; 0.9942 0.1703 0.4462; 0.1461 0.4135 0.4471; 0.9974 0.0160 0.6795; 0.1512 0.2532 0.6830; 0.9979 0.1682 0.9358; 0.1627 0.4014 0.9312; 0.9974 0.5108 0.1925; 0.1509 0.7451 0.1973; 0.9871 0.6571 0.4420; 0.1505 0.9271 0.4407; 0.9942 0.4960 0.6948; 0.1492 0.7448 0.7023; 0.9954 0.6622 0.9265; 0.1553 0.9327 0.9501; 0.3507 0.0104 0.2075; 0.4980 0.2542 0.1973; 0.3317 0.1926 0.4376; 0.5175 0.4145 0.4388; 0.3478 0.9886 0.6828; 0.5152 0.2459 0.6810; 0.3238 0.1742 0.9335; 0.5110 0.4222 0.9437; 0.3456 0.4912 0.2037; 0.5012 0.7626 0.1927; 0.3329 0.6690 0.4455; 0.5191 0.9207 0.4338; 0.3200 0.4901 0.6968; 0.5176 0.7512 0.7108; 0.3269 0.6655 0.9564; 0.5045 0.9226 0.9299; 0.6707 0.9864 0.1991; 0.8319 0.2508 0.1717; 0.6723 0.1663 0.4504; 0.8321 0.4128 0.4543; 0.6633 0.0044 0.6845; 0.8327 0.2517 0.6931; 0.6767 0.1708 0.9287; 0.8232 0.4104 0.9344; 0.6602 0.4955 0.1846; 0.8433 0.7540 0.2027; 0.6747 0.6586 0.4507; 0.8338 0.9142 0.4466; 0.6803 0.5050 0.6883; 0.8341 0.7405 0.6850; 0.6724 0.6532 0.9370; 0.8460 0.9202 0.9411"}}, "run_times": ["one phase's search with PET-MAD, and its r²SCAN+rVV10 relaxations in our DFT code, 2 runs (96 atoms): 120 to 151 s each on 8 vCPUs (AMD EPYC).", "r²SCAN+rVV10 relaxations and responses to fields and strains, for 1 phase, in our DFT code (96 atoms): 3,772 s on 16 vCPUs (AMD EPYC 9755).", "the phases relaxed again in r²SCAN, in our DFT code, with steps from PET-MAD (96 atoms): 47 s on 8 vCPUs (AMD EPYC).", "r²SCAN relaxations and responses to fields and strains, for 1 phase, in our DFT code (96 atoms): 2,254 s on 16 vCPUs (Intel Xeon).", "the phases relaxed again in PBEsol, in our DFT code, with steps from PET-MAD (96 atoms): 63 s on 8 vCPUs (AMD EPYC 9755).", "PBEsol relaxations and responses to fields and strains, for 1 phase, in our DFT code (96 atoms): 1,768 s on 16 vCPUs (Intel Xeon).", "the phases relaxed again in LDA, in our DFT code, with steps from PET-MAD (96 atoms): 46 s on 8 vCPUs (Intel Xeon).", "LDA relaxations and responses to fields and strains, for 1 phase, in our DFT code (96 atoms): 2,482 s on 16 vCPUs (Intel Xeon).", "HSE06 relaxations and responses to fields and strains, for 1 phase, in our DFT code (96 atoms): 5,955 s on 16 vCPUs (AMD EPYC 9R45)."]}